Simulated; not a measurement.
{"formula": "NbFeRuPt", "space_group": "Pmmm", "property": "electric field gradients and quadrupole couplings", "method": {"name": "r²SCAN", "program": "dft", "known_error": "These runs use the DFT code's usual PAW data, as the ground state did."}, "notes": ["The gradients are for atoms at rest. Vzz is the tensor's principal value of largest size. A coupling is the size of eQVzz/h, for the isotope's tabulated quadrupole moment Q (Stone, IAEA, INDC(NDS)-0833, 2021).", "Spin–orbit coupling is left out, which can move the gradients at and beside Pt. In our tests it moved some heavy elements' by next to nothing, and Bi's in Bi₂Se₃ by over half.", "We haven't compared a gradient at Pt with measurement, so the known error doesn't cover it.", "The gradients are those of the magnetic state, whose order, uneven filling of the orbitals or slight distortion can give a site a gradient or an asymmetry that the structure's symmetry forbids. Where it makes a site's atoms differ, the largest is given. An NQR line leaves out the hyperfine field of that order, which would split it.", "The remaining notes are on the crystal's structure and ground state.", "r²SCAN puts the magnetic metals Cr, Fe and Co too low in energy beside many of their compounds, so one that has been made can seem unstable, most of all where that element is among its competing phases.", "r²SCAN can give a metal moments that are too large, or that the real one lacks, and can choose the wrong order."], "caution": "Some of these results are doubtful; see the notes after them.", "structure": {"cell": {"a": 3.723, "b": 3.83, "c": 4.089}, "sites": [["Nb", "1a", 0, 0, 0], ["Fe", "1g", 0, 0.5, 0.5], ["Ru", "1f", 0.5, 0.5, 0], ["Pt", "1d", 0.5, 0, 0.5]], "relaxed_in": "r²SCAN", "starting_structure": "a calculated one from the Alexandria database"}, "values": {"sites": {"Nb": {"Vzz_1e21_V_per_m2": 0.94, "asymmetry": 0.24, "isotope": "93Nb", "quadrupole_coupling_size_MHz": 7.25, "highest_NQR_line_MHz": 1.2}, "Fe": {"Vzz_1e21_V_per_m2": 6.22, "asymmetry": 0.41}, "Ru": {"Vzz_1e21_V_per_m2": -5.09, "asymmetry": 0.85, "isotope": "101Ru", "quadrupole_coupling_size_MHz": 56.6, "highest_NQR_line_MHz": 15.3}, "Pt": {"Vzz_1e21_V_per_m2": 10.1, "asymmetry": 0.38, "Vzz_axis": "along a"}}}, "ground_state": {"method": "r²SCAN", "program": "dft", "energy_above_hull_meV_per_atom": 55, "magnetic_order": "ferromagnetic"}, "notes_on_the_results": {"notes": ["By Löwdin's projections in the DFT code, Pt's d orbitals hold 8.90 electrons, and dxy + dx²−y² − (dxz + dyz)/2 − dz² is 0.00, with z along the axis of Vzz. These counts move charge from anions to cations, so they compare only between sites with like neighbours, and to about 0.03 electron. A positive imbalance makes Vzz more positive, but uneven p orbitals, which aren't counted, often outweigh it.", "The gradient at Pt is what is left of large parts that cancel.", "At Nb, Fe and Ru, a coarser mesh of k-points may change the gradient by up to a quarter, or by 0.04 × 10²¹ V/m² where it is small.", "Where the asymmetry is near 1, Vzz's sign and axis say little."]}, "run_times": {"this_property": ["r²SCAN single point with electric field gradients (4 atoms, 16,758 k-points, spin-polarised): 3.1 min on 16 vCPUs (Intel Xeon).", "r²SCAN single point with electric field gradients on a coarser k-mesh as a check (4 atoms, 6,720 k-points, spin-polarised): 77 s on 16 vCPUs (Intel Xeon).", "r²SCAN single point (4 atoms, 3,640 k-points, spin-polarised): 35 s on 16 vCPUs (AMD EPYC).", "Together these used 79 vCPU-minutes."]}}